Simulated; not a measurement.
{"formula": "CsBi4Te6", "space_group": "C2/m", "property": "relaxed structure and ground state", "method": {"name": "B3LYP", "program": "dft", "in_general": "The crystal is relaxed with density functional theory in a plane-wave PAW code, using B3LYP, a hybrid functional that was fitted to molecules, with a fifth of exact exchange, with spin. DFT starts from a learned potential's guess (PET-MAD or PET-OMat) where that lies near the starting structure, and from the starting structure too where the guess goes far. A few collinear magnetic orders are tried wherever a moment survives, and the relaxation keeps the starting symmetry unless such an order lowers it. All this is at 0 K, for perfectly ordered crystals, without zero-point energy, spin–orbit coupling, a Hubbard U or long-range dispersion forces. Here r²SCAN relaxes each crystal first and searches its magnetic orders. B3LYP then relaxes it again on a coarser k-mesh, and its energy is corrected to the usual mesh by the change that r²SCAN shows between the two. In HSE06, where we tested it, that leaves an error of about 2 meV per atom in an insulator, and up to 20 in a metal. Where both functionals give a crystal no moments and a gap of over 0.15 eV, and r²SCAN shows that the coarser mesh displaces its structure, that is corrected in the same way.", "caveats": ["Spin–orbit coupling, which is left out, may narrow or close this gap. In our tests on 266 insulators with bismuth, pooled over methods from PBE and r²SCAN to hybrids and G₀W₀, it took 0.45 eV off the gap in the median, and up to 1.7."]}, "structure": {"cell": {"a": 54.09, "b": 4.513, "c": 15.242, "beta": 97.08}, "sites": [["Cs", "4i", 0.0662, 0, 0.0648], ["Cs", "4i", 0.3111, 0, 0.9798], ["Bi", "4i", 0.0159, 0, 0.3188], ["Bi", "4i", 0.0431, 0, 0.6628], ["Bi", "4i", 0.1391, 0, 0.2831], ["Bi", "4i", 0.1659, 0, 0.6082], ["Bi", "4i", 0.2659, 0, 0.2464], ["Bi", "4i", 0.2863, 0, 0.5798], ["Bi", "4i", 0.3876, 0, 0.2003], ["Bi", "4i", 0.4078, 0, 0.5237], ["Te", "4i", 0.0867, 0, 0.331], ["Te", "4i", 0.1089, 0, 0.6238], ["Te", "4i", 0.1239, 0, 0.9295], ["Te", "4i", 0.2069, 0, 0.2779], ["Te", "4i", 0.2247, 0, 0.5781], ["Te", "4i", 0.2393, 0, 0.8864], ["Te", "4i", 0.3243, 0, 0.2527], ["Te", "4i", 0.342, 0, 0.5507], ["Te", "4i", 0.3709, 0, 0.8486], ["Te", "4i", 0.4429, 0, 0.1949], ["Te", "4i", 0.4619, 0, 0.4957], ["Te", "4i", 0.4853, 0, 0.8116]], "relaxed_in": "B3LYP", "starting_structure": "a measured one from the Crystallography Open Database", "before_relaxation": {"space_group": "C2/m", "cell": {"a": 51.68, "b": 4.385, "c": 14.458, "beta": 101.48}, "sites": [["Cs", "4i", 0.0544, 0, 0.0091], ["Cs", "4i", 0.313, 0, 0.984], ["Bi", "4i", 0.015, 0, 0.2875], ["Bi", "4i", 0.0395, 0, 0.636], ["Bi", "4i", 0.1362, 0, 0.2502], ["Bi", "4i", 0.1627, 0, 0.5917], ["Bi", "4i", 0.2647, 0, 0.2411], ["Bi", "4i", 0.2876, 0, 0.5888], ["Bi", "4i", 0.3856, 0, 0.2222], ["Bi", "4i", 0.4115, 0, 0.5632], ["Te", "4i", 0.0799, 0, 0.2845], ["Te", "4i", 0.1043, 0, 0.6001], ["Te", "4i", 0.1235, 0, 0.921], ["Te", "4i", 0.202, 0, 0.2563], ["Te", "4i", 0.2249, 0, 0.5766], ["Te", "4i", 0.2396, 0, 0.9015], ["Te", "4i", 0.3245, 0, 0.2572], ["Te", "4i", 0.3467, 0, 0.5726], ["Te", "4i", 0.3772, 0, 0.891], ["Te", "4i", 0.4426, 0, 0.2194], ["Te", "4i", 0.4678, 0, 0.5388], ["Te", "4i", 0.4924, 0, 0.8594]]}}, "values": {"volume_Å3_per_atom": 41.96, "density_g_per_cm3": 6.24, "formation_energy_eV_per_atom": -0.388, "band_gap_eV": 1.24, "least_direct_gap_eV": 1.25, "magnetic_order": "none"}, "measured": ["The calculation began from the structure of COD 7039715 (Lin et al., Dalton Transactions, 2016, doi:10.1039/c6dt02109c)."], "notes_on_the_results": {"notes": ["Relaxed CsBi₄Te₆: space group C2/m, 44 atoms in the primitive cell, 41.96 Å³ per atom, 6.24 g/cm³", "Neighbours: Cs1 has 8 Te at 3.95 to 4.53 Å and 2 Cs at 4.51 Å. Cs2 has 9 Te at 3.97 to 4.53 Å and 2 Cs at 4.51 Å. Bi1 has 4 Te (2 at 3.00 and 2 at 3.70 Å) and 1 Bi at 3.24 Å [BiTe₄, all to one side, with angles of 75, 92, 97 and 161°; 1 more Te at 3.81 Å]. Bi2 has 5 Te (2 at 3.16, 2 at 3.29 and 1 at 3.68 Å) and 1 Bi at 3.24 Å. Bi3 and Bi7 have 6 Te (3 at 3.01 to 3.02 and 3 at 3.45 to 3.68 Å). Bi4 and Bi6 have 6 Te at 3.10 to 3.33 Å [BiTe₆ octahedron, angles 85 to 94°]. Bi5 has 6 Te at 3.02 to 3.49 Å [BiTe₆ octahedron, uneven bonds, angles 81 to 97°]. Bi8 has 6 Te (5 at 3.01 to 3.23 and 1 at 3.63 Å). Te1 has 3 Bi (1 at 3.01 and 2 at 3.15 Å) and 1 Cs at 4.07 Å. Te2, Te5 and Te8 have 6 Bi at 3.10 to 3.68 Å. Te3, Te6 and Te9 have 2 Bi at 3.01 to 3.02 Å (96 to 97° apart) and 3 Cs at 3.95 to 4.26 Å. Te4 has 4 Bi (2 at 3.12, 1 at 3.29 and 1 at 3.68 Å) and 2 Cs at 4.53 Å. Te7 has 4 Bi (2 at 3.10, 1 at 3.15 and 1 at 3.61 Å) and 1 Cs at 4.13 Å. Te10 has 3 Bi (1 at 3.01 and 2 at 3.16 Å) and 2 Cs at 4.53 Å. Te11 has 5 Bi (1 at 3.01, 2 at 3.29 and 2 at 3.70 Å). Te12 has 2 Bi at 3.00 Å (97° apart) and 2 Cs at 4.21 Å.", "DFT ends in this structure both from the starting structure and from a learned potential's guess. Those two relaxations were in r²SCAN, from whose result B3LYP went on.", "Formation energy: −0.388 eV per atom, from bcc Cs (space group Im-3m), rhombohedral Bi (space group R-3m) and trigonal Te (space group P3_121).", "Magnetism: no moments.", "r²SCAN had relaxed the crystal to 38.24 Å³ per atom.", "Band gap (B3LYP): 1.24 eV, indirect, from a point near k = (0.8, 0, −0.3) to Γ. At their nearest, the two edges' k-points lie 0.15 Å⁻¹ apart. The least direct gap is 1.25 eV, at a point near k = (0.27, 0, 0.07). Spin–orbit coupling, which is left out, may narrow or close this gap. In our tests on 266 insulators with bismuth, pooled over methods from PBE and r²SCAN to hybrids and G₀W₀, it took 0.45 eV off the gap in the median, and up to 1.7. On this structure r²SCAN's gap is 0.67 eV, and its least direct gap is 0.69 eV. Here k is in the reciprocal axes of the conventional cell."]}, "run_times": {"this_calculation": ["The learned potential PET-MAD, first guess at the structure, which DFT may not use (44 atoms): 12 s on 4 vCPUs (AMD EPYC).", "r²SCAN single point, 3 runs (44 atoms): from 27 s (10 k-points, spin-polarised) to 94 s (80 k-points) on 16 vCPUs (AMD EPYC), summing to 3.2 min.", "r²SCAN single point (44 atoms, 5 k-points): 29 s on 4 vCPUs (AMD EPYC).", "r²SCAN relaxation, 3 runs (44 atoms): from 49 s (40 k-points, 2 steps) to 2.9 min (40 k-points, 7 steps) on 16 vCPUs (AMD EPYC), summing to 5.0 min.", "B3LYP relaxation, 2 runs (44 atoms, 5 k-points): 1.9 min (2 steps) and 15 min (12 steps) on 32 vCPUs.", "r²SCAN single point with band energies, 3 runs (44 atoms, 40 k-points): from 65 s (bands at 15 k-points) to 2.5 min (bands at 51 k-points) on 16 vCPUs, summing to 4.8 min.", "B3LYP single point (44 atoms, 10 k-points): 96 s on 32 vCPUs (AMD EPYC).", "B3LYP single point with band energies (44 atoms, 10 k-points, bands at 3 k-points): 4.0 min on 32 vCPUs (AMD EPYC).", "Together these used 15 vCPU-hours."]}}